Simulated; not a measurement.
{"step": "HCN* → CN* + H*", "face": "Rh(211)", "about": "Part of a network of reactions for the thermal atomic layer deposition of Rh on itself. The slab was cut from the crystal at rev-vdW-DF2's lattice (a = 3.811 Å), and is 8.4 Å thick, with its lowest 50% of atoms held. It has (111) terraces three atoms wide, between (100) steps. In rev-vdW-DF2's tests of this slab with Cl, CO and an adatom, a finer k-mesh than the energies' moved an energy of adsorption by up to 0.02 eV (1.3%), a wider cell (where the site was the same) by 0.006 eV (0.4%), and more held layers by 0.03 eV (1.7%), where the percentages are of those energies' mean size. The clean slab has no moment in rev-vdW-DF2, but r²SCAN+rVV10 has a magnetic state that is 2 meV an atom lower, which isn't used.", "method": "Plane-wave PAW DFT in our DFT code. rev-vdW-DF2 made the structures and vibrations, from starts that learned potentials proposed, and r²SCAN+rVV10, optB88-vdW and RPBE are single points on those structures. optB88-vdW is close kin to rev-vdW-DF2, so their agreement shows little, and RPBE has no dispersion, so it binds large fragments too weakly. A star marks what is adsorbed. Each fragment is alone in its cell on a clean face, where a film that grows is crowded and rough. Energies are electronic, with no zero-point energy unless they say so. The slab is Rh72, with its lowest 36 atoms held, in a cell of 1.07 nm² by 22.5 Å, with a dipole correction. Its k-mesh is 2×2 shifted for structures and 3×3 for energies, which are extrapolated from a Gaussian smearing of 0.2 eV. Each energy had a search for lower electronic states. rev-vdW-DF2's also tested for a magnet, and the other methods have spin only where it found one. Wavenumbers are with the slab held still, so by the reduced mass the stretch of a bond to one of its atoms is too low, by up to about half where that atom is much the lighter. Reactants and products are each at their lowest found, and apart, from runs that aren't among those timed here. Free molecules and solids were relaxed in rev-vdW-DF2 too, in cells and meshes of their own, and each method has one cutoff for them and the slab. Atoms count as bonded within 1.22 times the sum of their covalent radii plus 0.1 Å, and hollows of different stacking aren't told apart.", "search": "The learned potential PET-MAD began 18 scans and 40 guesses with the bonds half made, and refined the lowest, which it also tried at 24 other places. Another learned potential climbed from 32 copies of the lowest tops. DFT tried 1 of the lowest paths, and a lower one may exist. Moves between sites and conformers are taken to be faster than the step. One calculator jumped between all these structures, which is the likely cause of any warning on its trajectory's energy.", "known_errors": ["Against 15 barriers of small molecules on Ru, Rh, Ir and NiAl, derived from measurements (three are those of functionals that match molecular beams, one of them RPBE), the mean absolute error was 0.41 eV (46% of the mean size) in rev-vdW-DF2, 0.50 (55%) in r²SCAN+rVV10, 0.35 (39%) in optB88-vdW and 0.16 (18%) in RPBE. On average rev-vdW-DF2 put the 7 from the gas 0.56 eV (77%) too low, the 5 splittings on the surface 0.29 eV (31%) too low and the 3 recombinations 0.28 eV (22%) too high. In rev-vdW-DF2, 29 differences between them of over 0.2 eV (0.87 on average) were 58% off, and 86% had the right sign. So rev-vdW-DF2 missed our pass mark (0.2 eV and 25%, with differences under 50% off and 85% right in sign). RPBE met it. Trends between faces are barely tested. No measured case had a halogen, a precursor or a large ligand, or was on Mo or a silicide.", "A random 162 steps were searched again on PET-MAD alone, about three times as hard and from another seed. In rev-vdW-DF2 its top was over 0.1 eV lower (about 14% of a typical barrier) in 24, and that much higher in 11. Only 10 of the lower ones were converged saddles that lead to the products, and those were at most 0.5 eV lower.", "As a test of the program alone, VASP made r²SCAN+rVV10 single points on the same structures for 1099 steps of smaller fragments without spin. Its barriers differed from our DFT code's by a mean 0.004 eV (0.6% of their mean size), and by at most 0.03."], "outcome": "The top is a saddle that was converged on DFT's forces, with a negative curvature along its mode. DFT relaxations from its two sides gave the structures before and after it. Those could stop at 0.05 eV/Å, so either may be a shelf and no true minimum.", "top_above_the_reactants_eV": {"rev-vdW-DF2": 0.38, "r²SCAN+rVV10": 0.35, "optB88-vdW": 0.41, "RPBE": 0.34, "range": "0.07 eV, 19% of their mean size (0.06 eV without RPBE)"}, "top_above_the_free_molecule_eV": {"rev-vdW-DF2": -1.86, "r²SCAN+rVV10": -2.2, "optB88-vdW": -1.65, "RPBE": -0.97, "range": "1.23 eV, 74% of their mean size (0.55 eV without RPBE)", "signs": "agree"}, "reaction_energy_eV": {"rev-vdW-DF2": -0.35, "r²SCAN+rVV10": -0.43, "optB88-vdW": -0.33, "RPBE": -0.38, "range": "0.10 eV, 27% of their mean size (0.10 eV without RPBE)", "signs": "agree"}, "rates": {"about": "By transition-state theory, at kT/h over the highest in free energy of the top and the two sides, with no tunnelling, diffusion or count of equivalent paths. Where two fragments meet, a constant is per site, and is to be multiplied by both coverages. The adsorbate's atoms vibrate harmonically on a rigid slab, with imaginary modes and those under 50 cm⁻¹ raised to that, which understates the entropy of what is loosely bound.", "°C": [200, 300, 400], "forward": {"rev-vdW-DF2_zero_point_change_to_the_top_eV": -0.15, "rev-vdW-DF2_prefactor_over_the_top_at_300_°C_per_s": "1.5e+13", "log10_rate_constant_per_s": {"rev-vdW-DF2": [10.7, 11.2, 11.5], "r²SCAN+rVV10": [11.0, 11.4, 11.8], "optB88-vdW": [10.3, 10.8, 11.3], "RPBE": [11.0, 11.5, 11.8], "range": [0.7, 0.7, 0.5], "range_without_RPBE": [0.7, 0.6, 0.5]}}, "backward": {"rev-vdW-DF2_zero_point_change_to_the_top_eV": -0.02, "rev-vdW-DF2_prefactor_over_the_top_at_300_°C_per_s": "7.4e+12", "log10_rate_constant_per_s": {"rev-vdW-DF2": [5.4, 6.7, 7.7], "r²SCAN+rVV10": [4.8, 6.2, 7.3], "optB88-vdW": [5.1, 6.5, 7.5], "RPBE": [5.3, 6.7, 7.6], "range": [0.6, 0.5, 0.4], "range_without_RPBE": [0.6, 0.5, 0.4]}}, "from_the_gas": {"about": "Of an ideal gas that is trapped at every collision, and then either leaves or takes this step, on 15 sites a nm².", "collisions_per_site_and_s_at_10_Pa": [16000.0, 14000.0, 13000.0], "log10_chance_per_collision": {"rev-vdW-DF2": [0.0, 0.0, 0.0], "r²SCAN+rVV10": [0.0, 0.0, 0.0], "optB88-vdW": [0.0, 0.0, 0.0], "RPBE": [0.0, 0.0, 0.0], "range": [0.0, 0.0, 0.0], "range_without_RPBE": [0.0, 0.0, 0.0]}}}, "in_rev-vdW-DF2": {"apart": {"HCN*": "C to 2 Rh; N to 3 Rh", "CN*": "C to 3 Rh; N to 2 Rh", "H*": "H to 2 Rh"}, "along_the_path": {"before": {"eV_against_the_top_on_the_structures_mesh": -0.19, "parting_C1–H2_Å": 1.13, "bonded": "C to 3 Rh; N to 2 Rh"}, "top": {"eV_against_the_top_on_the_structures_mesh": 0.0, "parting_C1–H2_Å": 1.49, "bonded": "C to 3 Rh; H to 1 Rh; N to 2 Rh"}, "after": {"eV_against_the_top_on_the_structures_mesh": -0.71, "parting_C1–H2_Å": 3.36, "bonded": "C to 3 Rh; H to 3 Rh; N to 2 Rh"}}, "at_the_top": {"bonds_to_the_slab_Å": {"C1–Rh(s)": [2.06, 2.06, 2.09], "H2–Rh(s)": [1.65], "N3–Rh(s)": [2.04, 2.04]}, "own_bonds_Å": {"C1–N3": 1.32}, "bader_charge_e": -0.68, "bader_charges_e": {"C1": 0.26, "H2": 0.03, "N3": -0.96}, "work_function_eV": {"clean": 5.15, "with_it": 5.22}, "d_band_centre_of_the_bonded_atoms_when_clean_eV": -1.76, "largest_move_of_a_slab_atom_Å": 0.22, "wavenumbers_cm-1": "719i 343 344 363 372 422 563 1199 1779", "structure_Å": "C1 0.00 0.00 0.11; H2 0.77 0.95 0.96; N3 -0.68 -0.84 0.87; Rh(s) -1.17 0.76 -1.40; Rh(s) 0.98 -1.00 -1.40; Rh(s) 1.26 1.55 -0.50; Rh(s) -2.56 -0.97 0.08; Rh(s) -0.43 -2.70 0.08"}}, "notes": ["No barrier was sought between the gas and its adsorbed state."], "run_times": ["a search for a fragment's poses with the learned potential PET-MAD (75 atoms): 113 s on 16 vCPUs (AMD EPYC).", "a search for a step's saddles with the learned potential PET-MAD (75 atoms): 471 s on 16 vCPUs (AMD EPYC).", "rev-vdW-DF2 search for a saddle and its ends in our DFT code, with the learned potential PET-MAD choosing the steps (75 atoms): 658 s on 16 vCPUs (AMD EPYC).", "rev-vdW-DF2 relaxation of a slab in our DFT code (72 atoms): 34 s on 16 vCPUs (AMD EPYC).", "rev-vdW-DF2 single point on a slab in our DFT code, with a search for lower electronic states, 3 runs (72 to 75 atoms): 15 to 686 s each on 16 vCPUs (AMD EPYC, Intel Xeon).", "r²SCAN+rVV10 single point on a slab in our DFT code, with a search for lower electronic states, 2 runs (72 to 75 atoms): 139 to 448 s each on 16 vCPUs (AMD EPYC).", "optB88-vdW single point on a slab in our DFT code, with a search for lower electronic states, 2 runs (72 to 75 atoms): 33 to 67 s each on 16 vCPUs (AMD EPYC, Intel Xeon).", "RPBE single point on a slab in our DFT code, with a search for lower electronic states, 2 runs (72 to 75 atoms): 38 to 190 s each on 16 vCPUs (AMD EPYC, Intel Xeon).", "searches for saddles and their ends with a learned potential, and not DFT (75 atoms): 22 s on one shared H100.", "rev-vdW-DF2 force constants of an adsorbate by finite differences in our DFT code (75 atoms): 228 s on 16 vCPUs (AMD EPYC)."]}